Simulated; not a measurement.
{"fragment": "(CH3)3CNH2", "formula": "C4H11N", "face": "hexagonal MoSi₂(10-11)", "about": "Part of a network of reactions for the thermal atomic layer deposition of MoSi2 on itself. The slab was cut from the crystal at rev-vdW-DF2's lattice (a = 4.612, c = 6.600 Å), and is 6.8 Å thick, with its lowest 45% of atoms held and Si outermost. In rev-vdW-DF2 it had the lowest surface energy, by only 0.7%, of 24 endings of 6 low-index faces that aren't polar, each in its smallest cell, at chemical potentials midway between those of the film's equilibria with its two neighbouring solids. In rev-vdW-DF2's tests of this slab with Cl, CO and an adatom, a finer k-mesh than the energies' moved an energy of adsorption by up to 0.02 eV (1.5%), a wider cell (where the site was the same) by 0.02 eV (1.3%), and more held layers by 0.03 eV (2.0%), where the percentages are of those energies' mean size. The solid MoSi2 of a cycle's reactions is the usual form, against which this one's static energy is +0.028 eV an atom in rev-vdW-DF2. The film is taken to be this form of the crystal, though it may grow in another, or be amorphous.", "method": "Plane-wave PAW DFT. rev-vdW-DF2 made the structures and vibrations, from starts that learned potentials proposed, and r²SCAN+rVV10, optB88-vdW and RPBE are single points on those structures. optB88-vdW is close kin to rev-vdW-DF2, so their agreement shows little, and RPBE has no dispersion, so it binds large fragments too weakly. A star marks what is adsorbed. Each fragment is alone in its cell on a clean face, where a film that grows is crowded and rough. Energies are electronic, with no zero-point energy unless they say so. The slab is Mo18Si42, with its lowest 27 atoms held, in a cell of 1.07 nm² by 25 Å, with a dipole correction. Its k-mesh is 2×2 shifted for structures and 3×3 for energies, which are extrapolated from a Gaussian smearing of 0.2 eV. Each energy had a search for lower electronic states. rev-vdW-DF2's also tested for a magnet, and the other methods have spin only where it found one. Free molecules and solids were relaxed in rev-vdW-DF2 too, in cells and meshes of their own, and each method has one cutoff for them and the slab. Atoms count as bonded within 1.22 times the sum of their covalent radii plus 0.1 Å, and hollows of different stacking aren't told apart. Wavenumbers are with the slab held still, so by the reduced mass the stretch of a bond to one of its atoms is too low, by up to about half where that atom is much the lighter.", "search": "The learned potential PET-MAD relaxed 112 starts, which were made by docking it at random sites. It then tried 96 changes to the lowest. Another learned potential relaxed 144 more starts. DFT relaxed 5 of the proposed structures.", "known_errors": ["Against 9 binding energies of H, O and small molecules on Ru, Rh and Ir, derived from measurements, the mean absolute error was 0.33 eV (29% of the mean size) in rev-vdW-DF2, 0.49 (43%) in r²SCAN+rVV10, 0.33 (29%) in optB88-vdW and 0.29 (25%) in RPBE. In rev-vdW-DF2, all of them were too strong. RPBE's error is mostly that of NH₃ and two alkanes, which it binds too weakly or not at all. In rev-vdW-DF2, 7 differences between them of over 0.2 eV (0.61 on average) were 25% off, and 100% had the right sign. So rev-vdW-DF2 missed our pass mark (0.2 eV and 25%, with differences under 50% off and 85% right in sign). Trends between faces are barely tested. No measured case had a halogen, a precursor or a large ligand, or was on Mo or a compound.", "A random 75 early fragments were searched again, about three times as hard and from another seed. In rev-vdW-DF2 that found a state over 0.1 eV lower (3% of a mean formation energy) in 6 of them, by at most 0.8 eV. The larger ones among them had had about 50 to 65 starts on PET-MAD, where later ones have 112."], "adsorption_energy_eV": {"reaction": "(CH3)3CNH2(g) → (CH3)3CNH2*", "rev-vdW-DF2": -1.24, "r²SCAN+rVV10": -1.37, "optB88-vdW": -1.28, "RPBE": -0.28, "range": "1.09 eV, 105% of their mean size (0.13 eV without RPBE)", "signs": "agree"}, "formation_energy_eV": {"reaction": "4 CH4(g) + NH3(g) → (CH3)3CNH2* + 4 H2(g)", "rev-vdW-DF2": 1.36, "r²SCAN+rVV10": 1.56, "optB88-vdW": 1.32, "RPBE": 3.04, "range": "1.72 eV, 95% of their mean size (0.24 eV without RPBE)", "signs": "agree"}, "desorption": {"about": "Whole, by detailed balance with an ideal gas, assuming that every collision sticks with no barrier, on 15 sites a nm². It may react sooner. The adsorbate's atoms vibrate harmonically on a rigid slab, with imaginary modes and those under 50 cm⁻¹ raised to that, which understates the entropy of what is loosely bound.", "°C": [200, 300, 400], "rev-vdW-DF2_zero_point_change_on_adsorbing_eV": 0.07, "free_energy_of_adsorption_at_10_Pa_eV": {"rev-vdW-DF2": [0.13, 0.4, 0.67], "r²SCAN+rVV10": [0.0, 0.27, 0.54], "optB88-vdW": [0.1, 0.37, 0.63]}, "log10_rate_constant_per_s": {"rev-vdW-DF2": [5.4, 7.5, 8.9], "r²SCAN+rVV10": [4.0, 6.3, 7.9], "optB88-vdW": [5.0, 7.2, 8.6], "range": [1.4, 1.2, 1.0]}, "unbound_at_this_structure_or_too_weakly_bound_for_a_rate_in": ["RPBE"]}, "in_rev-vdW-DF2": {"bonded": "N to 1 Si", "bonds_to_the_slab_Å": {"N14–Si(s)": [2.01]}, "own_bonds_Å": {"C1–C5": 1.53, "C5–C6": 1.53, "C5–C10": 1.53, "C5–N14": 1.53}, "bader_charge_e": -0.04, "bader_charges_e": {"C1": 0.01, "C5": 0.28, "C6": 0.02, "C10": 0.01, "N14": -1.18}, "work_function_eV": {"clean": 5.07, "with_it": 3.9}, "largest_move_of_a_slab_atom_Å": 0.13, "wavenumbers_cm-1": "34 47 67 135 162 202 246 296 304 327 366 400 434 533 668 706 834 913 917 940 1004 1013 1121 1142 1173 1263 1299 1356 1359 1386 1420 1427 1428 1444 1456 1460 1514 2932 2934 2938 3000 3004 3005 3012 3016 3020 3201 3269", "structure_Å": "C1 0.00 0.00 2.74; H2 -0.70 -0.24 1.92; H3 -0.50 -0.23 3.69; H4 0.88 -0.65 2.65; C5 0.38 1.48 2.73; C6 1.39 1.79 3.83; H7 1.68 2.86 3.82; H8 2.30 1.18 3.72; H9 0.95 1.57 4.81; C10 -0.87 2.34 2.89; H11 -1.33 2.12 3.86; H12 -0.64 3.41 2.85; H13 -1.62 2.12 2.10; N14 1.07 1.83 1.41; H15 2.04 1.45 1.44; H16 1.18 2.86 1.36; Si(s) 0.51 1.40 -0.47"}, "run_times": ["a search for a fragment's poses with the learned potential PET-MAD (76 atoms): 486 s on 16 vCPUs (AMD EPYC).", "relaxations with a learned potential, and not DFT (76 atoms): 19 s on one shared H100.", "rev-vdW-DF2 relaxation of a slab, 6 runs (60 to 76 atoms): 35 to 321 s each on 16 vCPUs (AMD EPYC, Intel Xeon).", "rev-vdW-DF2 single point on a slab, with a search for lower electronic states, 3 runs (60 to 76 atoms): 21 to 159 s each on 16 vCPUs (AMD EPYC, Intel Xeon).", "r²SCAN+rVV10 single point on a slab, with a search for lower electronic states, 2 runs (60 to 76 atoms): 94 to 192 s each on 16 vCPUs (Intel Xeon).", "optB88-vdW single point on a slab, with a search for lower electronic states, 2 runs (60 to 76 atoms): 38 to 84 s each on 16 vCPUs (Intel Xeon).", "RPBE single point on a slab, with a search for lower electronic states, 2 runs (60 to 76 atoms): 33 to 50 s each on 16 vCPUs (Intel Xeon).", "rev-vdW-DF2 force constants of an adsorbate by finite differences in the DFT code, 3 runs (76 atoms): 426 to 532 s each on 16 vCPUs (AMD EPYC, Intel Xeon)."]}